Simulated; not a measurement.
{"formula": "Nb2NiRuSn2", "space_group": "I-42d", "property": "point defect", "of": {"defect": "In on Sn's site"}, "method": {"name": "r²SCAN supercell at one k-point, searched from several starting structures in PBEsol, corrected for its size, and set against HSE06's band edges", "program": "VASP 6.6.1, with our DFT code for the band edges and the permittivity, and pydefect 0.10.1 for the correction", "known_error": "Twenty-four acceptors' levels were 0.26 eV from measured ones on average, and mostly too deep; formation energies were 0.5 eV off for Schottky and Frenkel pairs, nearly all in halides, and a like calculation of neutral oxygen vacancies was 0.8 eV off."}, "notes": ["Charges from +1 to −1 were calculated, in a supercell of 60 atoms whose images lie 11.4 Å apart. There, at one mean-value k-point, away from Γ, VASP relaxed eight defect structures with PBEsol, and then, with r²SCAN, the best at each charge that the defect held. A relaxation stops, often at its first step in the second functional, once it is predicted to gain under 4 meV more in the first or 8 meV in the second, and that gain is counted. One that runs out of steps may have up to 50 meV left. The size correction (after Kumagai and Oba) uses a static permittivity of 35 to 36 by axis.", "This method can miss carriers that trap themselves on low-spin Co in its oxides, so it may miss one on Ni and Ru here, and a shallow level may in truth be deep.", "Only the nearest neighbours are listed, so longer bonds may be left out.", "The remaining notes are on the crystal's structure and ground state.", "In an intermetallic compound, boride, carbide or silicide of a transition metal, the gap in r²SCAN can be too wide as well as too narrow."], "structure": {"cell": {"a": 6.085, "c": 12.134}, "sites": [["Nb", "8d", 0.2532, 0.25, 0.125], ["Ni", "4a", 0, 0, 0], ["Ru", "4b", 0, 0, 0.5], ["Sn", "8d", 0.7626, 0.25, 0.125]], "relaxed_in": "r²SCAN", "starting_structure": "a calculated one from the Open Quantum Materials Database"}, "values": {"host_band_gap_eV": 0.57, "stable_charges": [0, -1], "transition_levels": [{"charges": "0/-1", "above_valence_band_eV": 0.01, "below_conduction_band_eV": 0.56, "kind": "shallow acceptor"}], "formation_energy_with_fermi_level_at_valence_band_top_eV": {"0": 1.05, "-1": 1.05}, "formation_energy_with_fermi_level_in_mid_gap_eV": 0.77, "growth_for_these_energies": {"favours_the_defect": "most", "chemical_potentials_from_elements_at_0_K_eV": {"In": -0.13, "Sn": -0.37}, "in_equilibrium_with": ["solid Nb₃Sn from the Materials Project", "solid RuIn₃ from the Materials Project", "solid Nb₂Ni₂In (structure by analogy)", "solid Ru₂NbIn from the Materials Project"]}}, "ground_state": {"method": "r²SCAN", "program": "our DFT code", "energy_above_hull_meV_per_atom": 0, "magnetic_order": "none"}, "notes_on_the_results": {"notes": ["Aligned by the mean electrostatic potential, HSE06's valence-band top lies 0.32 eV below r²SCAN's, and its conduction-band bottom 0.10 eV below r²SCAN's, whose gap is 0.34 eV with the supercell's settings. These values leave out spin–orbit coupling, which hardly changes the ground state's gap. Unless it is said below, a deep level stays put while those edges move, so its depth changes by that edge's shift.", "The level (0/−1) is shallow: no deeper state of its hole was found by a search that began in PBEsol, and a hydrogen-like model with a calculated band mass of 0.48 free-electron masses binds it by under 0.01 eV.", "At a charge of −1, it has 2 Ni at 2.62 Å, 2 Ru at 2.71 Å and 6 Nb at 2.96 to 3.10 Å, where Sn had 2 Ni at 2.59 Å, 2 Ru at 2.68 Å and 6 Nb at 2.99 to 3.10 Å."]}, "run_times": {"this_property": ["Our DFT code, r²SCAN single point (12 atoms, 75 k-points): 10 s on 4 vCPUs (AMD EPYC).", "Our DFT code, HSE06 single point with band energies (12 atoms, 75 k-points, bands at 5 k-points): 2.4 min on 16 vCPUs (AMD EPYC).", "Our DFT code, r²SCAN single point with band energies (12 atoms, 75 k-points, bands at 4 k-points): 8 s on 4 vCPUs (AMD EPYC).", "Our DFT code, r²SCAN DFPT Γ-point phonons, permittivity and Born charges with their ground state (12 atoms, 200 k-points, further k-points of its own for the field's response): 2.6 min on 16 vCPUs (AMD EPYC).", "pydefect, finite-size charge corrections, 7 runs: 2 s each on 4 vCPUs (AMD EPYC), summing to 14 s.", "Its runs, timed or not, include those on the perfect crystal, and any on an element, but not those behind its hull of competing phases."]}}